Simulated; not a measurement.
{"formula": "CrFe4Pd", "space_group": "F-43m", "property": "optical response and colour of a metal", "method": {"name": "r²SCAN", "program": "dft", "known_error": "In our tests on 21 metals, its reflectance near 633 nm missed the measured one by 4 percentage points in the median, but by 19 to 28 in copper, TiN and AuAl₂, and in an earlier test by 38 in VN."}, "notes": ["The spectrum is that of independent particles, without local fields or spin–orbit coupling. The free electrons' damping isn't calculated, but taken as 0.1 eV. The transitions between bands are smeared by 0.1 eV, and their lifetimes, which would smooth peaks and dips, are left out.", "A reflectance is a flat surface's at normal incidence, and the colour is that of its mirror reflection in daylight. They and ε are means over polarisations. The film is free-standing and has that mean ε, and the sunlight is AM1.5G. The sphere is far smaller than the wavelength, and a value for a range is a mean over photon energy. The dip is the lowest clear local minimum from 390 to 750 nm, and its place is only rough.", "These are the figures of the magnetic order that is given, and can change much with that order. The plasma energy and colour can be far off if the moments are false.", "The lowest plasmon is taken as the first energy at which ε₁ rises through zero with an ε₂ under 2, or under 5 if that zero is sharp. The strongest peak of energy loss can lie far higher. Over 8 eV ε₁ often grazes zero, so the plasmon can be many eV wide, and another zero could have counted. Its energy hasn't been tested against measurement.", "The remaining notes are on the crystal's structure and ground state.", "r²SCAN puts the magnetic metals Cr, Fe and Co too low in energy beside many of their compounds, so one that has been made can seem unstable, most of all where that element is among its competing phases.", "r²SCAN can give a metal moments that are too large, or that the real one lacks, and can choose the wrong order."], "values": {"unscreened_plasma_energy_of_free_electrons_eV": 4.2, "lowest_plasmon_eV": 9.61, "interband_onset_eV": null, "reflectance_percent": {"450 nm": 60, "550 nm": 54, "633 nm": 57, "650 nm": 58}, "permittivity_at_633_nm": {"ε1": -2.3, "ε2": 22}, "dip_in_reflectance": {"wavelength_nm": 550, "reflectance_percent": 54}, "interband_ε2": {"0.5 eV": 21, "0.75 eV": 62, "1 eV": 59, "1.25 eV": 45, "1.5 eV": 34, "2 eV": 22, "3 eV": 16, "5 eV": 8.0}, "plasmonic_quality_−ε1/ε2_at_633_nm": 0.1, "colour_CIELAB": {"L*": 79, "a*": 3, "b*": -3, "C*": 4}, "sunlight_absorbed_by_an_opaque_piece_percent": 38, "daylight_through_a_10_nm_film_percent": 20, "absorption_of_a_small_sphere_in_water_um2_per_um3": {"400 to 700 nm": 13, "700 to 1350 nm": 3.8}, "mean_interband_ε2_from_800_to_2500_nm": 48}, "structure": {"cell": {"a": 6.781}, "sites": [["Cr", "4a", 0, 0, 0], ["Fe", "16e", 0.6251, 0.6251, 0.6251], ["Pd", "4c", 0.25, 0.25, 0.25]], "relaxed_in": "r²SCAN", "starting_structure": "a calculated one from the Alexandria database"}, "ground_state": {"method": "r²SCAN", "program": "dft", "energy_above_hull_meV_per_atom": 87, "magnetic_order": "ferrimagnetic"}, "notes_on_the_results": {"notes": ["The mean ε₁ first rises through zero at 0.53 eV, but with an ε₂ of 32 that is too damped to count as a plasmon. The lowest zero that is sharp, or has little loss, is the plasmon at 9.61 eV.", "Up to 8 eV, the mean ε₂ of the transitions between bands has a local peak of 76 at 0.9 eV. It is already over 1 at 0.3 eV, the lowest energy that is looked at, so no onset is given. A clear window, in which it stays under 1 just above the plasmon, is looked for only where the plasmon lies under 5 eV.", "The absorption of a small sphere of it in water has no strong, clear peak between 0.5 and 5 eV, but rises to 66 μm² per μm³ by 5 eV. The sphere's plasmon needs ε₁ near −3.5 and a small ε₂."]}, "run_times": {"this_property": ["r²SCAN single point with independent-particle optics (6 atoms, 11×11×11 k-mesh, 109 bands, k·p interpolation between the k-points, spin-polarised): 1.9 min on 4 vCPUs (AMD EPYC)."]}}